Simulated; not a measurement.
{"formula": "KGaSi", "space_group": "P-6m2", "property": "elastic stiffness", "method": {"name": "r²SCAN, from the stresses under strains of about 1% with the atoms relaxed, at 0 K", "program": "our DFT code", "known_error": "In our tests of r²SCAN on semiconductors and insulators without moments, the bulk modulus was typically 6% from the measured one (167 crystals), and the shear modulus 4%, mostly too high (57). The strained cells have tetrahedra with Blöchl's correction."}, "notes": ["The constants are the independent ones, in Voigt's notation, with x along a and y in the plane of a and b.", "The first three moduli are a polycrystal's, as Hill's means of Reuss's and Voigt's bounds, and they give the sound speeds and the Debye temperature. The hydrostatic bulk modulus is a single crystal's, in the limit of zero pressure. The minimum conductivity is Cahill's estimate of what vibrations alone would carry in the same solid fully disordered, at high temperature, and isn't the crystal's.", "An elastically stable crystal can still have unstable vibrations."], "caution": "Some of these results are doubtful; see the notes after them.", "values": {"bulk_modulus_GPa": 36.9, "shear_modulus_GPa": 27.5, "young_modulus_GPa": 66.1, "poisson_ratio": 0.2, "elastically_stable": true, "elastic_constants_GPa": {"C11": 123, "C12": 29.1, "C13": 4.3, "C33": 50.5, "C44": 13.8}, "density_g_per_cm3": 2.8, "hydrostatic_bulk_modulus_GPa": 32.4, "bulk_modulus_bounds_GPa": [32.4, 41.4], "shear_modulus_bounds_GPa": [22.8, 32.2], "universal_anisotropy_index": 2.3, "bulk_over_shear_modulus": 1.34, "young_moduli_along_x_y_z_GPa": [116, 116, 50.3], "linear_compressibilities_along_x_y_z_per_TPa": [6.04, 6.04, 18.8], "longitudinal_sound_speed_km_per_s": 5.12, "transverse_sound_speed_km_per_s": 3.13, "mean_sound_speed_km_per_s": 3.46, "debye_temperature_K": 343, "minimum_lattice_thermal_conductivity_W_per_m_K": 0.7}, "structure": {"cell": {"a": 4.147, "c": 5.444}, "sites": [["K", "1a", 0, 0, 0], ["Ga", "1d", "1/3", "2/3", 0.5], ["Si", "1f", "2/3", "1/3", 0.5]], "relaxed_in": "r²SCAN", "starting_structure": "a calculated one from the Alexandria database"}, "ground_state": {"method": "r²SCAN", "program": "our DFT code", "energy_above_hull_meV_per_atom": 0, "magnetic_order": "none"}, "repeats": [{"of": "small strains", "report": ["VASP relaxed and strained the crystal again, in r²SCAN.", "Elastic constants in GPa (atoms relaxed under strains of about 1%, x along a and y in the plane of a and b): C₁₁ = 121, C₁₂ = 26.9, C₁₃ = 3.2, C₃₃ = 48.7, C₄₄ = 13.7.", "A polycrystal, by Hill's mean: bulk modulus 35.2 GPa, shear modulus 27.3 GPa, Young's modulus 65.1 GPa, Poisson's ratio 0.19. The crystal is so anisotropic that the mean is only a rough guide, since Reuss's and Voigt's bounds put the shear modulus between 22.6 and 32.0 GPa."], "run_times": {"this_calculation": ["The learned potential PET-OMat, finite-difference Hessian to precondition DFT's relaxation, 5 runs (3 atoms): 1 to 10 s each on 4 vCPUs (AMD EPYC), summing to 28 s."]}}], "notes_on_the_results": {"notes": ["The crystal is so anisotropic that its polycrystal's shear modulus, and what follows from that, is only a rough guide.", "The remaining notes are on the crystal's structure and ground state.", "In r²SCAN, a gap as narrow as this crystal's is often half the real one, or less."]}, "run_times": {"this_property": ["Our DFT code, r²SCAN relaxation in a fixed cell for the elastic constants, 4 runs (3 atoms, 4,536 k-points): from 10 s (1 step) to 29 s (3 steps) on 16 vCPUs (Intel Xeon), summing to 77 s."]}}